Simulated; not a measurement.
{"series": "Mn on Zn's site in ZnO, at each charge, as a scatterer of heat", "what_changes": "the charge", "about": "These values are gathered from the members' own records, and the series may have further members that aren't given here. A pair of members is compared in the methods that have both. The methods disagree on it if two put it in opposite orders, each by more than any stated margin, and it's otherwise too close to tell if one is within that margin. Signs are counted likewise. A percentage is null where the mean size is within the margin. Agreement between methods doesn't show that they're right.", "quantities": [{"quantity": "the thermal resistivity that 1e20 defects per cm³ add at 300 K, in m K/kW", "methods_and_checks": ["Each value is from VASP's force constants in that method, our T-matrix for one defect, and phono3py's Boltzmann equation, with our own sum over the three lowest branches. HSE06 and PBEsol take part of their force constants from r²SCAN, so the three aren't independent. Scattering by free carriers is left out, and for dopants that give them the measured added resistivity is typically four times r²SCAN's. For other impurities r²SCAN's is typically off by a factor of 1.6, either way. Both missed our pass mark of 1.5. Defects nearly always lower the conductivity, so the tally of signs says little here."], "members": [{"member": "a charge of +1", "r²SCAN": 7.57, "HSE06": 8.31, "PBEsol": 7.99}, {"member": "a charge of 0", "r²SCAN": 1.21, "HSE06": 0.596, "PBEsol": 2.51}], "agreement": {"all methods": {"on_each_member's_sign": {"agree": 2, "disagree": 0}, "on_each_pair's_order": {"agree": 1, "disagree": 0}}, "HSE06 against r²SCAN": {"on_each_member's_sign": {"agree": 2, "disagree": 0}, "on_each_pair's_order": {"agree": 1, "disagree": 0}, "mean_difference": 0.063, "mean_absolute_difference_as_percent_of_the_mean_size": 15.4, "mean_absolute_difference_in_changes_between_members_as_percent_of_their_mean_size": 21.3}, "PBEsol against r²SCAN": {"on_each_member's_sign": {"agree": 2, "disagree": 0}, "on_each_pair's_order": {"agree": 1, "disagree": 0}, "mean_difference": 0.86, "mean_absolute_difference_as_percent_of_the_mean_size": 19.6, "mean_absolute_difference_in_changes_between_members_as_percent_of_their_mean_size": 13.8}}}, {"quantity": "the fall in the conductivity, as a mean over directions, at 300 K with 1e20 defects per cm³, in per cent", "methods_and_checks": ["Each value is from VASP's force constants in that method, our T-matrix for one defect, and phono3py's Boltzmann equation, with our own sum over the three lowest branches. HSE06 and PBEsol take part of their force constants from r²SCAN, so the three aren't independent. Scattering by free carriers is left out, and for dopants that give them the measured added resistivity is typically four times r²SCAN's. For other impurities r²SCAN's is typically off by a factor of 1.6, either way. Both missed our pass mark of 1.5. Defects nearly always lower the conductivity, so the tally of signs says little here."], "members": [{"member": "a charge of +1", "r²SCAN": 25.7, "HSE06": 30.0, "PBEsol": 26.0}, {"member": "a charge of 0", "r²SCAN": 5.2, "HSE06": 3.0, "PBEsol": 9.9}], "agreement": {"margin": 1.0, "all methods": {"on_each_member's_sign": {"agree": 2, "disagree": 0}, "on_each_pair's_order": {"agree": 1, "disagree": 0}}, "HSE06 against r²SCAN": {"on_each_member's_sign": {"agree": 2, "disagree": 0}, "on_each_pair's_order": {"agree": 1, "disagree": 0}, "mean_difference": 1.05, "mean_absolute_difference_as_percent_of_the_mean_size": 21.0, "mean_absolute_difference_in_changes_between_members_as_percent_of_their_mean_size": 31.7}, "PBEsol against r²SCAN": {"on_each_member's_sign": {"agree": 2, "disagree": 0}, "on_each_pair's_order": {"agree": 1, "disagree": 0}, "mean_difference": 2.5, "mean_absolute_difference_as_percent_of_the_mean_size": 16.2, "mean_absolute_difference_in_changes_between_members_as_percent_of_their_mean_size": 21.5}}}, {"quantity": "the guest's mean stiffness against being moved alone, as a change in per cent from that of the atom that it replaces", "methods_and_checks": ["Each value is from VASP's force constants in that method, our T-matrix for one defect, and phono3py's Boltzmann equation, with our own sum over the three lowest branches. HSE06 and PBEsol take part of their force constants from r²SCAN, so the three aren't independent. Scattering by free carriers is left out, and for dopants that give them the measured added resistivity is typically four times r²SCAN's. For other impurities r²SCAN's is typically off by a factor of 1.6, either way. Both missed our pass mark of 1.5."], "members": [{"member": "a charge of +1", "r²SCAN": 20.0, "HSE06": 32.0, "PBEsol": 25.0}, {"member": "a charge of 0", "r²SCAN": -6.0, "HSE06": -2.0, "PBEsol": -11.0}], "agreement": {"margin": 2.0, "all methods": {"on_each_member's_sign": {"agree": 1, "disagree": 0, "too_close_to_tell": 1}, "on_each_pair's_order": {"agree": 1, "disagree": 0}}, "HSE06 against r²SCAN": {"on_each_member's_sign": {"agree": 1, "disagree": 0, "too_close_to_tell": 1}, "on_each_pair's_order": {"agree": 1, "disagree": 0}, "mean_difference": 8.0, "mean_absolute_difference_as_percent_of_the_mean_size": 61.5, "mean_absolute_difference_in_changes_between_members_as_percent_of_their_mean_size": 30.8}, "PBEsol against r²SCAN": {"on_each_member's_sign": {"agree": 2, "disagree": 0}, "on_each_pair's_order": {"agree": 1, "disagree": 0}, "mean_difference": 0.0, "mean_absolute_difference_as_percent_of_the_mean_size": 38.5, "mean_absolute_difference_in_changes_between_members_as_percent_of_their_mean_size": 38.5}}}]}